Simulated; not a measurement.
{"formula": "SrYScTe4", "space_group": "P2/m", "property": "electric field gradients and quadrupole couplings", "method": {"name": "r²SCAN+rVV10", "program": "dft", "known_error": "In our tests on 74 crystals, 83 quadrupole couplings of various elements lay typically 10% from the measured ones, and within 25% four times in five, though small ones can be far off."}, "notes": ["The gradients are for atoms at rest. Vzz is the tensor's principal value of largest size. A coupling is the size of eQVzz/h, for the isotope's tabulated quadrupole moment Q (Stone, IAEA, INDC(NDS)-0833, 2021). A site's number counts its element's sites in the structure's order.", "Spin–orbit coupling is left out, which can move the gradients at and beside Te. In our tests it moved some heavy elements' by next to nothing, and Bi's in Bi₂Se₃ by over half.", "The remaining notes are on the crystal's structure and ground state.", "Without spin–orbit coupling, a narrow gap in r²SCAN+rVV10 of a compound of Sb, Te, Hg or Tl can be too wide as well as too narrow.", "With spin–orbit coupling a gap in r²SCAN+rVV10 is usually too narrow, so it needn't be nearer the real one than the gap without."], "values": {"sites": {"Sr": {"Vzz_1e21_V_per_m2": -1.71, "asymmetry": 0.68, "isotope": "87Sr", "quadrupole_coupling_size_MHz": 12.6, "highest_NQR_line_MHz": 2.02}, "Y": {"Vzz_1e21_V_per_m2": 1.4, "asymmetry": 0.4}, "Sc": {"Vzz_1e21_V_per_m2": -2.11, "asymmetry": 0.13, "Vzz_axis": "towards a neighbouring Te", "isotope": "45Sc", "quadrupole_coupling_size_MHz": 11.2, "highest_NQR_line_MHz": 2.4}, "Te1": {"Vzz_1e21_V_per_m2": 6.02, "asymmetry": 0.19}, "Te2": {"Vzz_1e21_V_per_m2": -8.91, "asymmetry": 0.09}}}, "structure": {"cell": {"a": 7.324, "b": 4.351, "c": 7.895, "beta": 107.87}, "sites": [["Sr", "1a", 0, 0, 0], ["Y", "1f", 0, 0.5, 0.5], ["Sc", "1g", 0.5, 0, 0.5], ["Te", "2m", 0.2576, 0, 0.729], ["Te", "2n", 0.2764, 0.5, 0.2731]], "relaxed_in": "r²SCAN+rVV10", "starting_structure": "a calculated one, made by putting other elements into a structure from the Materials Project or the Crystallography Open Database and relaxing it with the learned potential PET-OMat"}, "ground_state": {"method": "r²SCAN+rVV10", "program": "dft", "energy_above_hull_meV_per_atom": 36, "magnetic_order": "none"}, "run_times": {"this_property": ["r²SCAN+rVV10 single point with electric field gradients (7 atoms, 168 k-points): 19 s on 4 vCPUs (AMD EPYC)."]}}